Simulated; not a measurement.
{"material": "amorphous Ta₀.₇Zr₀.₃O₂.₃₅ on Ge", "family": "amorphous insulators on silicon, germanium and other cubic channels", "design": {"channel": "Ge", "host": "Ta", "guest": "Zr", "share": 0.3, "nitrogen": 0}, "what": "one cell of amorphous Ta₀.₇Zr₀.₃O₂.₃₅", "formula": "Ta20Zr9O68", "method": "Quenched from the melt with the learned potential PET-MAD, which also gave the vibrations, and relaxed with its cell in r²SCAN (our DFT code). The gap with vibrations is from one snapshot, so its difference from the gap at rest is noisy. A gap is at Γ. It passes over one filled level for every 20 anions, and up to as many empty ones that are spread over fewer than ten atoms. The optical permittivity is from r²SCAN in VASP.", "check_against_measurements": {"summary": "This method failed its check, against internal photoemission from one group on 12 channels and photoemission from seven groups on silicon. Between channels, a change in the insulator's conduction edge over the channel's valence edge was 0.68 eV off (root mean square), where 0.5 was allowed and predicting no change gives 0.70. A change of insulator was 0.69 eV off for electrons, against 0.64, and 0.87 for holes, against 0.92. Without silica, both were about twice as far off as predicting no change. Against internal photoemission, the conduction edges of insulators other than silica lay 0.5 eV too low on silicon, on average, and 0.5 eV too high on germanium. Barriers for holes were 0.7 eV too high on average, and Al₂O₃'s and HfO₂'s on silicon 0.9 to 2.3 eV too high. Nine of the alloy channels weren't compared, SiGe among them. The channel's gap, which the barrier for electrons subtracts, is unchecked, as are the density, the permittivity and the bonds.", "properties": {}}, "caveats": ["By our own rule, a cell is partly crystallised if its cations' strongest Bragg peak is over half a perfect crystal's. Glassy ones have 0.15 to 0.4 of it, and some lie between.", "The hybrid's gaps of these glasses can miss those of real films by about 2 eV either way. Silica's is 9.9 eV against a measured 8.9 (Afanas'ev and Stesmans, 2000)."], "quench_ps": 13.8, "partly_crystallised": false, "density_g_cm3": 6.52, "optical_permittivity_zz": 4.112, "gap_ev": {"r2scan": 3.886, "hse06": 4.963, "dielectric_dependent_pbe0": 5.668, "dielectric_dependent_pbe0_with_vibrations": 5.611}, "cations": {"Ta": {"anions_around": 5.8, "median_bond_angstrom": 1.974}, "Zr": {"anions_around": 6.444, "median_bond_angstrom": 2.136}}, "largest_force_left_ev_angstrom": 0.023, "structure_from_learned_potential": {"lattice_angstrom": [[11.259, 0.0, 0.0], [0.0, 11.259, 0.0], [0.0, 0.0, 11.259]], "sites_fractional": [["O", 0.6843, 0.8409, 0.693], ["Zr", 0.2923, 0.4976, 0.9697], ["O", 0.3127, 0.0381, 0.2444], ["O", 0.1111, 0.3754, 0.6054], ["Ta", 0.5177, 0.3992, 0.808], ["O", 0.3846, 0.7827, 0.372], ["O", 0.4887, 0.3045, 0.4228], ["Zr", 0.4, 0.6576, 0.2144], ["O", 0.0663, 0.5407, 0.2402], ["O", 0.0445, 0.3298, 0.321], ["Ta", 0.4282, 0.7589, 0.8656], ["O", 0.3228, 0.559, 0.5636], ["O", 0.8567, 0.0489, 0.1701], ["O", 0.1998, 0.9425, 0.4483], ["O", 0.4732, 0.5604, 0.3678], ["Ta", 0.4637, 0.2259, 0.5931], ["Ta", 0.5743, 0.4625, 0.4607], ["Ta", 0.1617, 0.4078, 0.2195], ["O", 0.759, 0.619, 0.0473], ["Ta", 0.6547, 0.7673, 0.0522], ["O", 0.9369, 0.9683, 0.38], ["O", 0.4307, 0.1259, 0.9659], ["O", 0.3009, 0.5025, 0.172], ["Ta", 0.4068, 0.1941, 0.3027], ["O", 0.3659, 0.1072, 0.6844], ["O", 0.6846, 0.1816, 0.0464], ["O", 0.9252, 0.3056, 0.7737], ["O", 0.148, 0.3813, 0.0575], ["O", 0.8133, 0.6655, 0.5931], ["O", 0.0999, 0.8819, 0.2265], ["O", 0.6141, 0.3781, 0.9548], ["O", 0.8105, 0.8257, 0.9887], ["Ta", 0.8046, 0.921, 0.2645], ["O", 0.8765, 0.7757, 0.2356], ["O", 0.8087, 0.649, 0.8156], ["O", 0.9457, 0.4961, 0.4711], ["O", 0.3632, 0.8384, 0.1615], ["O", 0.4045, 0.3592, 0.9592], ["O", 0.9494, 0.5261, 0.9225], ["O", 0.0171, 0.8162, 0.6013], ["Ta", 0.4012, 0.9861, 0.0839], ["Ta", 0.6752, 0.6792, 0.7099], ["Ta", 0.2419, 0.4686, 0.6762], ["O", 0.5203, 0.2422, 0.7678], ["O", 0.7037, 0.9329, 0.3994], ["O", 0.489, 0.3136, 0.1906], ["O", 0.2714, 0.2813, 0.2814], ["O", 0.8445, 0.0022, 0.6018], ["Ta", 0.2494, 0.8826, 0.2987], ["Zr", 0.7636, 0.4942, 0.9285], ["O", 0.1355, 0.1986, 0.7981], ["O", 0.0187, 0.7943, 0.8444], ["O", 0.1006, 0.607, 0.6553], ["O", 0.0749, 0.1063, 0.5738], ["O", 0.4907, 0.8927, 0.5535], ["O", 0.3845, 0.9065, 0.8081], ["O", 0.9897, 0.1993, 0.0279], ["Zr", 0.6623, 0.967, 0.5654], ["Ta", 0.0346, 0.245, 0.6635], ["O", 0.217, 0.7059, 0.2631], ["O", 0.542, 0.3908, 0.6145], ["O", 0.8288, 0.2812, 0.2544], ["Ta", 0.8947, 0.3533, 0.3993], ["O", 0.6509, 0.5025, 0.7759], ["O", 0.389, 0.1175, 0.4601], ["O", 0.4888, 0.7034, 0.7141], ["O", 0.0131, 0.7095, 0.4048], ["Ta", 0.8425, 0.2051, 0.1072], ["O", 0.5995, 0.609, 0.5525], ["O", 0.3254, 0.3288, 0.6402], ["O", 0.2581, 0.992, 0.9994], ["O", 0.8437, 0.3567, 0.0117], ["O", 0.6023, 0.7105, 0.8918], ["O", 0.0314, 0.6956, 0.0673], ["Zr", 0.4293, 0.7013, 0.5268], ["O", 0.6714, 0.8955, 0.1635], ["Ta", 0.9202, 0.7097, 0.9409], ["O", 0.9051, 0.2566, 0.5277], ["Zr", 0.3276, 0.9627, 0.5795], ["O", 0.5696, 0.6811, 0.1669], ["O", 0.5059, 0.8723, 0.9996], ["O", 0.1683, 0.4494, 0.8399], ["O", 0.1849, 0.9596, 0.7223], ["Zr", 0.0136, 0.3518, 0.9261], ["Ta", 0.5276, 0.2452, 0.0453], ["Zr", 0.2694, 0.0691, 0.8356], ["Ta", 0.9869, 0.9689, 0.5332], ["O", 0.4995, 0.1041, 0.1754], ["Ta", 0.9698, 0.6438, 0.5482], ["O", 0.3818, 0.5004, 0.7918], ["O", 0.2865, 0.7861, 0.6015], ["O", 0.7249, 0.4242, 0.4104], ["O", 0.2677, 0.6921, 0.8412], ["Ta", 0.0452, 0.7154, 0.2336], ["O", 0.3922, 0.6436, 0.0135], ["Zr", 0.1565, 0.7778, 0.7308], ["O", 0.6021, 0.1318, 0.579]]}, "structure_after_r2scan": {"lattice_angstrom": [[11.087, 0.19, 0.182], [0.19, 11.28, 0.003], [0.182, 0.003, 11.263]], "sites_fractional": [["O", 0.6708, 0.8416, 0.7074], ["Zr", 0.2973, 0.4902, 0.97], ["O", 0.3122, 0.043, 0.2404], ["O", 0.1023, 0.384, 0.615], ["Ta", 0.5318, 0.3884, 0.8046], ["O", 0.3803, 0.7921, 0.3678], ["O", 0.4854, 0.3056, 0.4264], ["Zr", 0.3995, 0.6619, 0.2151], ["O", 0.0606, 0.5454, 0.2427], ["O", 0.0498, 0.3384, 0.3334], ["Ta", 0.4177, 0.7439, 0.8708], ["O", 0.335, 0.56, 0.5726], ["O", 0.8631, 0.0457, 0.1823], ["O", 0.1857, 0.9507, 0.4409], ["O", 0.469, 0.5682, 0.3699], ["Ta", 0.4581, 0.2246, 0.5938], ["Ta", 0.5673, 0.4638, 0.4623], ["Ta", 0.1654, 0.4136, 0.2237], ["O", 0.7617, 0.6115, 0.0287], ["Ta", 0.6537, 0.7636, 0.0422], ["O", 0.9319, 0.9569, 0.3896], ["O", 0.4832, 0.1164, 0.9698], ["O", 0.3044, 0.5045, 0.1762], ["Ta", 0.4128, 0.1968, 0.3037], ["O", 0.3559, 0.0966, 0.688], ["O", 0.7095, 0.1775, 0.0575], ["O", 0.9085, 0.3311, 0.7862], ["O", 0.1524, 0.3844, 0.0626], ["O", 0.8069, 0.6879, 0.5835], ["O", 0.0942, 0.8862, 0.2179], ["O", 0.6396, 0.3566, 0.9387], ["O", 0.8084, 0.8207, 0.9821], ["Ta", 0.7958, 0.9186, 0.2657], ["O", 0.871, 0.7703, 0.2413], ["O", 0.8185, 0.643, 0.803], ["O", 0.9383, 0.5082, 0.4762], ["O", 0.3611, 0.8451, 0.1515], ["O", 0.4249, 0.3594, 0.9696], ["O", 0.965, 0.5229, 0.9193], ["O", 0.0199, 0.8178, 0.6079], ["Ta", 0.4089, 0.9966, 0.0794], ["Ta", 0.6745, 0.678, 0.7092], ["Ta", 0.2404, 0.4746, 0.6815], ["O", 0.5074, 0.2341, 0.7636], ["O", 0.6951, 0.9323, 0.4022], ["O", 0.5036, 0.3112, 0.1984], ["O", 0.2742, 0.2825, 0.2789], ["O", 0.8428, 0.0012, 0.6081], ["Ta", 0.2441, 0.89, 0.2883], ["Zr", 0.7841, 0.479, 0.91], ["O", 0.1088, 0.2005, 0.7985], ["O", 0.0223, 0.7926, 0.8477], ["O", 0.1036, 0.6082, 0.6564], ["O", 0.0562, 0.1255, 0.5687], ["O", 0.4871, 0.8915, 0.5541], ["O", 0.3161, 0.8756, 0.8298], ["O", 0.0122, 0.1882, 0.0335], ["Zr", 0.6647, 0.9625, 0.5735], ["Ta", 0.0096, 0.2623, 0.6605], ["O", 0.2171, 0.7108, 0.2584], ["O", 0.5492, 0.3816, 0.6151], ["O", 0.8396, 0.2802, 0.2645], ["Ta", 0.8918, 0.3677, 0.4028], ["O", 0.6593, 0.4995, 0.7689], ["O", 0.3857, 0.1187, 0.4608], ["O", 0.4809, 0.7049, 0.7151], ["O", 0.0216, 0.7134, 0.4071], ["Ta", 0.8631, 0.2034, 0.1185], ["O", 0.5984, 0.6067, 0.554], ["O", 0.3173, 0.3289, 0.6313], ["O", 0.2704, 0.0379, 0.9978], ["O", 0.8627, 0.3566, 0.0263], ["O", 0.5971, 0.6991, 0.8891], ["O", 0.0315, 0.6951, 0.0666], ["Zr", 0.4307, 0.7074, 0.5229], ["O", 0.6692, 0.8922, 0.1595], ["Ta", 0.9232, 0.6986, 0.9387], ["O", 0.8818, 0.2797, 0.5393], ["Zr", 0.3201, 0.9682, 0.5635], ["O", 0.5706, 0.6799, 0.162], ["O", 0.5023, 0.869, 0.9836], ["O", 0.1793, 0.4298, 0.8444], ["O", 0.163, 0.9664, 0.6989], ["Zr", 0.0292, 0.3371, 0.9292], ["Ta", 0.5508, 0.242, 0.0502], ["Zr", 0.2379, 0.0639, 0.8217], ["Ta", 0.9926, 0.9722, 0.5356], ["O", 0.5076, 0.101, 0.182], ["Ta", 0.9706, 0.6557, 0.5511], ["O", 0.3908, 0.4835, 0.7923], ["O", 0.2814, 0.7919, 0.5915], ["O", 0.719, 0.4347, 0.3996], ["O", 0.2635, 0.6557, 0.8324], ["Ta", 0.0425, 0.719, 0.2319], ["O", 0.3879, 0.6411, 0.0126], ["Zr", 0.1642, 0.7781, 0.7346], ["O", 0.5994, 0.1257, 0.5764]]}, "run_times": ["r²SCAN and HSE06 on the channel's crystal in our DFT code (8 atoms): 44 s on 16 vCPUs (Intel Xeon).", "melt, quench and vibrations of the glass with PET-MAD, 6 runs (97 atoms): 1,960 to 2,048 s each on 4 vCPUs (AMD EPYC).", "r²SCAN relaxation of the glass in our DFT code, 6 runs (97 atoms): 258 to 1,275 s each on 16 vCPUs (AMD EPYC, Intel Xeon).", "levels of the glass in our DFT code, once with HSE06 and twice with dielectric-dependent PBE0, 6 runs (97 atoms): 197 to 772 s each on 16 vCPUs (AMD EPYC, Intel Xeon).", "melt and quench of the insulator on the channel with PET-MAD, 10 runs (228 atoms): 1,030 to 2,503 s each on 16 vCPUs (AMD EPYC).", "r²SCAN relaxation of the stack in our DFT code, 10 runs (228 atoms): 184 to 448 s each on 16 vCPUs (AMD EPYC, Intel Xeon)."]}